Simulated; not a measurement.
{"formula": "Pr2O2Te", "space_group": "I4/mmm", "property": "point defect", "of": {"defect": "F on Te's site"}, "method": {"name": "r²SCAN supercell at one k-point, searched from several starting structures in PBEsol, corrected for its size, and set against HSE06's band edges", "program": "VASP 6.6.1, with our DFT code for the band edges and the permittivity, and pydefect 0.10.1 for the correction"}, "notes": ["Charges from +1 to −1 were calculated, in a supercell of 60 atoms whose images lie 11.6 Å apart. There, at one mean-value k-point, away from Γ, VASP relaxed eleven defect structures with PBEsol, and then, with r²SCAN, the best at each charge that the defect held. A relaxation stops, often at its first step in the second functional, once it is predicted to gain under 4 meV more in the first or 8 meV in the second, and that gain is counted. One that runs out of steps may have up to 50 meV left. The size correction (after Kumagai and Oba) uses a static permittivity of 14 to 23 by axis.", "The competing phases have Pr only as trivalent, so a real phase with another valence could raise the defect's least cost.", "Only the nearest neighbours are listed, so longer bonds may be left out.", "The remaining notes are on the crystal's structure and ground state.", "Pr is calculated as trivalent, with its 4f electrons held in the core, so their moment and levels are left out. Its PAW file is pslibrary's, regenerated with an added f projector that was set by agreement with VASP.", "Pr's filled 4f level can really lie above the anions' bands, and narrow the gap greatly.", "The gap in r²SCAN is usually too narrow, unless a real 4f level lies inside it.", "With spin–orbit coupling a gap in r²SCAN is usually too narrow, so it needn't be nearer the real one than the gap without.", "The ground state's values with spin–orbit coupling are our DFT code's without it, plus the changes that VASP finds in r²SCAN, since our DFT code can't add it with our PAW files that hold 4f electrons in the core."], "caution": "Some of these results are doubtful; see the notes after them.", "values": {"host_band_gap_eV": 2.36, "stable_charges": [1, 0], "transition_levels": [{"charges": "+1/0", "above_valence_band_eV": 2.29, "below_conduction_band_eV": 0.07, "kind": "shallow donor"}], "formation_energy_with_fermi_level_at_valence_band_top_eV": {"+1": -1.05, "0": 1.24}, "formation_energy_with_fermi_level_in_mid_gap_eV": 0.13, "growth_for_these_energies": {"favours_the_defect": "most", "chemical_potentials_from_elements_at_0_K_eV": {"F": -6.22, "Te": -3.85}, "in_equilibrium_with": ["elemental Pr", "solid Pr₂O₃ from the Materials Project", "solid PrOF from the Materials Project"]}}, "structure": {"cell": {"a": 4.097, "c": 13.063}, "sites": [["Pr", "4e", 0, 0, 0.3406], ["O", "4d", 0, 0.5, 0.25], ["Te", "2a", 0, 0, 0]], "relaxed_in": "r²SCAN", "starting_structure": "a measured one from the Crystallography Open Database"}, "ground_state": {"method": "r²SCAN", "program": "our DFT code", "energy_above_hull_meV_per_atom": 0, "magnetic_order_without_4f_moments": "none"}, "notes_on_the_results": {"notes": ["Aligned by the mean electrostatic potential, HSE06's valence-band top lies 0.27 eV below r²SCAN's, and its conduction-band bottom 0.03 eV above r²SCAN's, whose gap is 2.06 eV with the supercell's settings. These values leave out spin–orbit coupling, which narrows the ground state's gap by 0.12 eV. The 4f electrons of Pr are held in the core, so any band edge, level or trapping that they would bring is left out. Unless it is said below, a deep level stays put while those edges move, so its depth changes by that edge's shift.", "The level (+1/0) is shallow: no deeper state of its electron was found by a search that began in PBEsol, and a hydrogen-like model with a calculated band mass of 2 free-electron masses binds it by roughly 0.074 eV.", "At a charge of +1, it has 2 Pr at 2.41 Å, 2 Te at 3.25 Å and 4 O at 3.53 Å, where Te had 8 Pr at 3.57 Å, 8 O at 3.86 Å and 4 Te at 4.10 Å (of which 6 Pr are now 3.96 to 5.01 Å away, 4 O are now 4.65 Å away and 2 Te are now 4.98 Å away), and lies 1.6 Å off the site.", "At a charge of −1 the extra electrons spread widely from each of the search's usual starting structures that settled in PBEsol, whose conduction band lies too low. So four distorted starting structures were relaxed again at a k-point where that band lies 0.09 eV higher. None gave a settled structure with those electrons localised in the gap. A DX centre isn't ruled out.", "F₂ and O₂ are taken as no richer than at 1000 K and 1 bar, and all else is at 0 K. With the Fermi level less than 1.05 eV above the valence-band top its energy is below zero, so it would form until it had pushed the Fermi level back.", "The remaining notes are on the crystal's structure and ground state.", "The ground state's band edges weren't searched for again with spin–orbit coupling, so its gap with that may be too wide."], "on_the_method": {"known_error": "Twenty donors' levels were 0.15 eV from measured ones on average, but the seven deeper than 0.1 eV were 0.4 off and the worst 1.4; formation energies were 0.5 eV off for Schottky and Frenkel pairs, nearly all in halides, and a like calculation of neutral oxygen vacancies was 0.8 eV off."}}, "run_times": {"this_property": ["Our DFT code, r²SCAN single point (5 atoms, 100 k-points): 9 s on 4 vCPUs (Intel Xeon).", "Our DFT code, HSE06 single point with band energies (5 atoms, 147 k-points, bands at 4 k-points): 44 s on 16 vCPUs (AMD EPYC).", "Our DFT code, r²SCAN single point with band energies (5 atoms, 147 k-points, bands at 4 k-points): 11 s on 4 vCPUs (Intel Xeon).", "Our DFT code, r²SCAN DFPT Γ-point phonons, permittivity and Born charges with their ground state (5 atoms, 147 k-points, 256-point k-mesh for the field's response in a reduced basis, 1,872-point k-mesh for the sum of the electric susceptibility): 3.2 min on 4 vCPUs (Intel Xeon).", "pydefect, finite-size charge corrections, 10 runs: 2 to 4 s each on 4 vCPUs, summing to 31 s.", "Its runs, timed or not, include those on the perfect crystal, and any on an element, but not those behind its hull of competing phases."]}}